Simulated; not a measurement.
{"formula": "MnCrGeF6", "space_group": "Cc", "property": "a calculation that gave no result", "of": {"calculation": "magnetocrystalline anisotropy", "settings": {"functional": "r2SCAN", "self-consistent": false}}, "method": {"name": "magnetocrystalline anisotropy, for the crystal as relaxed in r²SCAN+U (U = 1.7 eV on Mn and 1 eV on Cr)", "program": "dft"}, "notes": ["The remaining notes are on the crystal's structure and ground state.", "In our tests on five chlorides and bromides, the gap in r²SCAN with a U was up to 1.5 eV too narrow. We have tested no fluoride, whose gap may be several eV too narrow.", "r²SCAN+U can choose the wrong magnetic order, or give one to a crystal that really has none.", "With a U, an order of the d orbitals can distort a crystal far more than it really does."], "caution": "The crystal's structure or ground state is in some doubt; see the notes after the results.", "structure": {"cell": {"a": 5.389, "b": 11.081, "c": 9.439, "beta": 95.57}, "sites": [["Mn", "4a", 0, 0.1417, 0], ["Cr", "4a", 0.011, 0.1563, 0.4792], ["Ge", "4a", 0.0416, 0.4998, 0.7294], ["F", "4a", 0.161, 0.0078, 0.4167], ["F", "4a", 0.1866, 0.3839, 0.8641], ["F", "4a", 0.2011, 0.3738, 0.3376], ["F", "4a", 0.327, 0.212, 0.5747], ["F", "4a", 0.3377, 0.4864, 0.6323], ["F", "4a", 0.3456, 0.2069, 0.0568]], "relaxed_in": "r²SCAN+U (U = 1.7 eV on Mn and 1 eV on Cr)", "starting_structure": "a calculated one from the Alexandria database"}, "ground_state": {"method": "r²SCAN+U", "program": "dft", "energy_above_hull_meV_per_atom": 163, "magnetic_order": "antiferromagnetic", "kind_of_order_is_decided_in_this_method": false}, "notes_on_the_results": {"notes": ["The anisotropy is not settled, since the spins' response to spin–orbit coupling comes out unstable. An unstable response may be the method's fault, or the calculated collinear order may be no minimum.", "The remaining notes are on the crystal's structure and ground state.", "The crystal's relaxation moved far from the starting structure.", "The crystal's relaxation began in space group P-31c with 18 atoms in the primitive cell, and didn't keep that symmetry.", "The magnetic order is undecided, since the lowest states are too close to rank with confidence.", "The gap depends on the order: in r²SCAN+U and on the same k-points, another state, with a net moment of 1.0 μB per formula unit, has a gap that is 0.08 eV narrower."]}, "run_times": {"this_calculation": ["r²SCAN single point with force-theorem magnetic anisotropy, stopped by an error, 3 runs (18 atoms, 45 k-points, spin-polarised): 85 s to 1.9 min each on 16 vCPUs (AMD EPYC), summing to 4.8 min."]}}